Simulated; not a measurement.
{"formula": "Rb2FeGeF6", "space_group": "Immm", "property": "orbital make-up of the electronic states", "method": {"name": "r²SCAN+U (U = 2.5 eV on Fe), with Löwdin's projections of the states", "program": "our DFT code", "known_error": "In our tests on eleven compounds of Cr to Ni, VASP's U, which acts on other orbitals than our DFT code's, gave the d states 1 to 9 points more of the valence edge, in one made the lowest empty state another band's, and moved the d states' centre up by up to 0.4 eV and the anion's p down by up to 0.6 in the five where those were compared, while another choice of orbitals often changes a share by 10 to 60% of itself."}, "notes": ["Our DFT code projects the states on free atoms' orbitals, made orthogonal by Löwdin's method, and our own script averages over energy, so counts and shares are approximate.", "A shell's centre is the mean energy of the middle 80% of its filled states, over all its element's atoms, and its marks are the means around their 10% and 90% points. Its count includes its share of the bonds, so a formally empty shell has one too.", "What a shell has below the lowest energy that is counted, as in the 2s bands of N, O and F, is left out, so its count can be short.", "Energies are from the valence-band top, and states are counted down to −12 eV, or −17 for Rb 4p and Ge 4s. A shell may have gaps between its marks, so its centre is a mean and needn't be a level. Weight in a distant band can pull a mark far out, and the centre too.", "The U lowers the filled states of the shell that it acts on and raises the empty ones, so these figures depend on its size.", "The shares of the highest filled and the lowest empty state are means over any states that are degenerate with them. Those within 0.3 eV can differ, since a flatter band nearby can outweigh that state.", "The rest of the states lies in shells that aren't named, such as most elements' outer s, or in no orbital, as between the atoms. Most metals' empty p shells aren't projected on, so their neighbours' counts and shares take in part of that weight.", "These states are calculated without spin–orbit coupling, which would split Rb 4p.", "The remaining notes are on the crystal's structure and ground state.", "In our tests on five chlorides and bromides, the gap in r²SCAN with a U was up to 1.5 eV too narrow. We have tested no fluoride, whose gap may be several eV too narrow.", "r²SCAN+U can choose the wrong magnetic order, or give one to a crystal that really has none.", "With a U, an order of the d orbitals can distort a crystal far more than it really does."], "caution": "The crystal's structure or ground state is in some doubt; see the notes after the results.", "structure": {"cell": {"a": 6.015, "b": 6.119, "c": 8.643}, "sites": [["Rb", "4i", 0, 0, 0.248], ["Fe", "2b", 0, 0.5, 0.5], ["Ge", "2d", 0.5, 0, 0.5], ["F", "4j", 0.5, 0, 0.2445], ["F", "8n", 0.2624, 0.2426, 0]], "relaxed_in": "r²SCAN+U (U = 2.5 eV on Fe)", "starting_structure": "a calculated one from the Alexandria database"}, "values": {"filled_shells": {"Rb 4p": {"electrons_per_atom": 6.0, "centre_eV": -10.52, "lower_mark_eV": -10.6, "upper_mark_eV": -10.4}, "Fe 3d": {"electrons_per_atom": 6.1, "centre_eV": -3.31, "lower_mark_eV": -6.3, "upper_mark_eV": -0.2}, "Ge 4s": {"electrons_per_atom": 1.8, "centre_eV": -5.54, "lower_mark_eV": -9.1, "upper_mark_eV": -1.0}, "Ge 4p": {"electrons_per_atom": 0.8, "centre_eV": -6.18, "lower_mark_eV": -7.7, "upper_mark_eV": -3.9}, "F 2p": {"electrons_per_atom": 5.7, "centre_eV": -4.92, "lower_mark_eV": -6.7, "upper_mark_eV": -3.7}}, "shares_within_0.3_eV_of_the_valence_band_top_percent": {"Fe 3d": 92, "F 2p": 7}, "shares_within_0.3_eV_of_the_conduction_band_bottom_percent": {"Fe 3d": 81, "Ge 4p": 10, "F 2p": 3, "the rest": 5}, "shares_of_the_highest_filled_state_percent": {"Fe 3d": 92, "F 2p": 7}, "shares_of_the_lowest_empty_state_percent": {"Fe 3d": 72, "Ge 4p": 18, "F 2p": 2, "the rest": 7}}, "ground_state": {"method": "r²SCAN+U", "program": "our DFT code", "energy_above_hull_meV_per_atom": 146, "magnetic_order": "antiferromagnetic"}, "notes_on_the_results": {"notes": ["The highest energy at which Rb 4p holds most of the states is −10.32 eV, and the next band begins 1.00 eV above that.", "The remaining notes are on the crystal's structure and ground state.", "The crystal's relaxation began in space group Fm-3m with 10 atoms in the primitive cell, and didn't keep that symmetry.", "The electrons with a U may settle in several states, and this is the lowest that a search found in this cell."]}, "run_times": {"this_property": ["Our DFT code, r²SCAN+U single point with density of states (20 atoms, 5×5×5 k-mesh, 11×11×11 k-mesh for the density of states, spin-polarised): 7.5 min on 16 vCPUs (Intel Xeon)."]}}